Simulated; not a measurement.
{"property": "core-level binding energies and their shifts (XPS)", "surface": "hydroxylated α-Al₂O₃(0001), with 15.3 bridging OH per nm²", "species": "What this step leaves on the surface.", "step": "First ligand exchange, on hydroxylated α-Al₂O₃(0001), with 15.3 bridging OH per nm²: HfCl₄ binds at O–H and loses Cl as HCl", "equation": "O–H* + HfCl₄ → O–HfCl₃* + HCl", "notation": "A star marks what is bound to the surface.", "molecules": ["HfCl₄, hafnium tetrachloride", "HCl, hydrogen chloride"], "structure_from": "r²SCAN+rVV10 in our DFT code relaxed it, after a search with a learned potential. In that functional the step's energy is -1.88 eV, where a negative one is downhill. That doesn't show that the step occurs, and the product may have lower forms.", "series": ["Core levels after a step on several surfaces: HfCl₄ binds at X–H and loses Cl as HCl, changing the surface", "Core levels after a step on hydroxylated α-Al₂O₃(0001), with 15.3 bridging OH per nm²: MCl₄ binds at O–H and loses Cl as HCl, changing the central atom M", "Core levels after a step on hydroxylated α-Al₂O₃(0001), with 15.3 bridging OH per nm²: HfL₄ binds at O–H and loses L as HL, changing the ligand L", "Core levels after a step on hydroxylated α-Al₂O₃(0001), with 15.3 bridging OH per nm²: HfCl₄ loses one Cl after another, the first as it arrives from the gas, changing the number of ligands already lost"], "slab": "The slab was cut from the bulk crystal, with 4 Al–O₃–Al layers, of which the lowest is held. Each outer Al was replaced by three H. Its back is bare and relaxed. Here its cell has 49 Al, 84 O, 20 H, Hf and 3 Cl in all, on 1.37 nm², which makes 0.73 of the added species per nm².", "definition": "A binding energy is the energy that takes one electron out of that atom's core shell, with the other electrons relaxed and the nuclei held, as in the main line of an X-ray photoelectron spectrum (XPS). It counts from the clean face's vacuum level, with the substrate's own lines held where they are on the clean face, as spectra are aligned in practice. A measured spectrum counts from the sample's Fermi level, and so lies several eV lower, so it's the distances between the lines here, the substrate's included, that compare with one. A shift is this line less the other, so that a positive one is a higher binding energy. Its initial-state part is the change in the depth of the shell's Kohn–Sham level without a hole, and its final-state part is the rest, which is negative where the hole is better screened. Satellites, multiplets and vibrations are left out.", "method": "Plane-wave PAW DFT in VASP 6.6.1, in r²SCAN, HSE06 and PBEsol, all on that one structure, with a cutoff of 450 eV, real-space projectors, Gaussian smearing of 0.05 eV, the Γ point, and the Coulomb kernel cut off across the vacuum. The PAW files are Al_GW, O, H, Hf_sv_GW and Cl_GW. Each energy is the difference of two self-consistent total energies, with and without the hole (ΔSCF). The hole is spherical and has no spin, and the rest of the core is frozen. The runs have no spin. The electron leaves the slab. Our own classical correction turns the thin slab, with a hole in every cell, into a thick solid with one hole. It treats the hole as a charge in a layered dielectric (after Komsa and Pasquarello, Phys. Rev. Lett. 110, 095505, 2013), whose permittivity is the slab's own answer to a field in r²SCAN. With a hole the bands' fillings are held, with few or no empty bands, so VASP's warnings of too few bands and of their order are expected. The energy is minimised until a step gains under 3 meV, or for at most 16 steps (twice, if those still gain over 30), in PBEsol from the ground state's orbitals, and then in each other functional from the last one's. That aims at the state which grows out of the ground state, though where the hole pulls an empty level down, electrons can drift into it. Charges are Bader's, from critic2, and count the hole's own. They're only a rough guide to a shift, since a hole makes its atom's basin swell, and the border between two atoms of one element moves easily. So a species' gain of Bader electrons overstates what the hole draws from the slab, most of all where its atom is bonded to the surface. A bond here is a distance within about 0.4 Å of the sum of two covalent radii.", "scale": "The calculation gives only differences, so each functional is made to match one measured line of each element, which no shift depends on: Hf 4f7/2 at 14.2 eV from the Fermi level in hafnium (as given by the X-Ray Data Booklet), with HSE06 made to match r²SCAN on HfCl4 gas instead; Cl 2p3/2 at 207.39 eV in HCl gas (as given by Beach, 1985); O 1s at 539.9 eV in H2O gas (as given by Ozaki et al., 2016); Al 2p3/2 at 72.7 eV from the Fermi level in aluminium (as given by Preobrajenski et al., 2021), with HSE06 made to match r²SCAN on AlCl3 gas instead. ", "known_errors": "Our lab check was on OH, water and small molecules on oxides, half of them on TiO₂. r²SCAN missed 14 measured shifts between two lines of one element in one sample by 0.30 eV on average, or 11% of their mean size (HSE06 by 0.31 eV and PBEsol by 0.29 eV), and by 1.1 at most, and had the right sign in 14 of the 14 of 0.2 eV or more. It missed 4 distances between lines of unlike elements by 0.34 eV on average, or 0.16% (HSE06 by 0.26 eV and PBEsol by 0.53 eV), and by 0.5 at most. That met our own marks. It had no case like this one, with such a species on this sort of substrate, so these values' errors may be larger. A transition metal's own line in a compound is less sure: r²SCAN missed 6 measured shifts of Ti, Cr, Fe and Co between gases by 0.45 eV on average, or 18% (HSE06 by 0.30 eV). The scale of Hf and Al is set in a metallic crystal, and carries over to other materials less well. On such scales r²SCAN's binding energies of gases were off from measurements by -0.1 to +0.1 eV for Sn, -1.2 to -0.3 eV for Ti, -1.1 to -0.3 eV for Cr, +0.3 to +0.4 eV for Fe and +0.2 to +0.9 eV for Co (at most 0.3%), and no other element was tested. A distance between such a line and another element's has that error too, and shifts between like compounds should be surer. On the molecules by which we chose the PAW files, r²SCAN's shifts differed on average from those of all-electron PySCF, whose whole core relaxes, by 0.04 eV for Hf (2%; 3 molecules; 0.25 eV in the final-state part alone), 0.09 eV for Cl (3%; 7 molecules; 0.03 eV in the final-state part alone), 0.03 eV for O (2%; 8 molecules; 0.05 eV in the final-state part alone) and 0.15 eV for Al (6%; 6 molecules; 0.09 eV in the final-state part alone). In tests on a few insulators and semiconductors, a line moved by 0.03 eV on average and 0.16 at most with the holes twice as far apart, at the same coverage (21 holes, in PBEsol); by 0.03 eV on average and 0.10 at most with a thicker slab (9 holes, in PBEsol); by 0.01 eV on average and 0.08 at most with a finer k-mesh (15 holes, in PBEsol); by 0.03 eV on average and 0.13 at most with a cutoff of 600 eV and exact projectors (9 holes, in r²SCAN). Between our thin slabs of one compound, the distance of the substrate's own lines from each other varies by up to about 0.4 eV (0.7 in SrTiO₃). No shift of a surface species from a free molecule was checked against measurements, and such a one also has the error of the face's vacuum level. The lines are for this coverage, and include the field of the species in the other cells. In three PBEsol tests outside metals, a quarter of the coverage moved a line by 0.14 to 0.37 eV, or 14 to 27% of the species' change to the vacuum level. A line also depends on its structure: bonds 0.02 Å shorter moved one molecule's Hf 4f by 0.22 eV.", "doubts_on_the_structure": ["Each line's atom is described by its bonds in the structure that was used."], "substrate": {"about": "Its own lines are of a hole on one atom near the clean slab's middle, which is only 4 Å under its outermost atoms, moved by their initial-state shifts to the mean of that element's atoms there.", "binding_energy_eV": {"Al 2p3/2": {"r²SCAN": 77.52, "HSE06": 77.42, "PBEsol": 77.28}, "O 1s": {"r²SCAN": 534.24, "HSE06": 534.16, "PBEsol": 534.34}}, "standard_deviation_of_those_atoms'_levels_in_r²SCAN_eV": {"Al": 0.13, "O": 0.04}, "electronic_permittivity_in_the_slab's_middle_in_r²SCAN": 3.1, "change_of_the_vacuum_level_from_the_clean_face's_in_r²SCAN_eV": 1.55}, "lines": [{"line": "Hf 4f7/2", "atom": "Hf1", "which_is": "Hf in Cl3Hf, bonded to 3 Cl, and to 3 O of the surface", "atoms_like_it_with_itself": 1, "bond_lengths_ang": {"Cl": [2.4, 2.41, 2.44], "surface O": [1.98, 2.2, 2.25]}, "height_over_the_clean_face's_outermost_heavy_atom_ang": 1.6, "binding_energy_eV": {"r²SCAN": 21.09, "HSE06": 21.08, "PBEsol": 20.67}, "shifts": [{"from": "free HfCl4's Hf bonded to 4 Cl", "eV": {"r²SCAN": -3.18, "HSE06": -3.19, "PBEsol": -3.22}, "initial-state_part_in_r²SCAN_eV": -2.29, "final-state_part_in_r²SCAN_eV": -0.89}], "in_r²SCAN": {"bader_charge_without_and_with_the_hole_e": [2.53, 2.59], "species'_gain_of_bader_electrons_with_the_hole": 0.39, "correction_for_the_hole's_images_already_included_eV": 2.42}}, {"line": "Cl 2p3/2", "atom": "Cl2", "which_is": "Cl in Cl3Hf, bonded to Hf", "atoms_like_it_with_itself": 1, "bond_lengths_ang": {"Hf": [2.44]}, "hydrogen_bonds": ["accepted from O, 2.32 Å from the H"], "height_over_the_clean_face's_outermost_heavy_atom_ang": 2.7, "binding_energy_eV": {"r²SCAN": 202.45, "HSE06": 202.43, "PBEsol": 202.49}, "shifts": [{"from": "free HfCl4's Cl bonded to Hf", "eV": {"r²SCAN": -3.68, "HSE06": -3.72, "PBEsol": -3.65}, "initial-state_part_in_r²SCAN_eV": -2.82, "final-state_part_in_r²SCAN_eV": -0.86}], "in_r²SCAN": {"bader_charge_without_and_with_the_hole_e": [-0.69, 0.06], "species'_gain_of_bader_electrons_with_the_hole": 0.19, "correction_for_the_hole's_images_already_included_eV": 2.51}}, {"line": "Cl 2p3/2", "atom": "Cl3", "which_is": "Cl in Cl3Hf, bonded to Hf", "atoms_like_it_with_itself": 2, "bond_lengths_ang": {"Hf": [2.4]}, "hydrogen_bonds": ["accepted from O, 2.35 Å from the H"], "height_over_the_clean_face's_outermost_heavy_atom_ang": 2.8, "binding_energy_eV": {"r²SCAN": 202.87, "HSE06": 202.86, "PBEsol": 202.9}, "shifts": [{"from": "free HfCl4's Cl bonded to Hf", "eV": {"r²SCAN": -3.26, "HSE06": -3.29, "PBEsol": -3.24}, "initial-state_part_in_r²SCAN_eV": -2.42, "final-state_part_in_r²SCAN_eV": -0.84}], "in_r²SCAN": {"bader_charge_without_and_with_the_hole_e": [-0.67, 0.07], "species'_gain_of_bader_electrons_with_the_hole": 0.18, "range_of_the_like_atoms'_initial-state_shifts_from_this_one_eV": [0.0, 0.13], "correction_for_the_hole's_images_already_included_eV": 2.52}}, {"line": "O 1s", "atom": "O4", "which_is": "surface O bonded to H and 2 Al, and to Hf of the species", "atoms_like_it_with_itself": 2, "bond_lengths_ang": {"H": [0.98], "Al": [1.86, 2.08], "species Hf": [2.25]}, "hydrogen_bonds": ["donated to O, 2.01 Å from the H", "donated to O, 2.11 Å from the H"], "height_over_the_clean_face's_outermost_heavy_atom_ang": 0.0, "binding_energy_eV": {"r²SCAN": 536.01, "HSE06": 535.95, "PBEsol": 535.97}, "shifts": [{"from": "the substrate's own line", "eV": {"r²SCAN": 1.77, "HSE06": 1.8, "PBEsol": 1.63}, "initial-state_part_in_r²SCAN_eV": 1.35, "final-state_part_in_r²SCAN_eV": 0.42}], "in_r²SCAN": {"bader_charge_without_and_with_the_hole_e": [-1.5, -0.94], "range_of_the_like_atoms'_initial-state_shifts_from_this_one_eV": [0.0, 0.34], "correction_for_the_hole's_images_already_included_eV": 2.25}}, {"line": "O 1s", "atom": "O5", "which_is": "surface O bonded to 2 Al, and to Hf of the species", "atoms_like_it_with_itself": 1, "bond_lengths_ang": {"Al": [1.83, 1.94], "species Hf": [1.98]}, "hydrogen_bonds": ["accepted from O, 2.24 Å from the H"], "height_over_the_clean_face's_outermost_heavy_atom_ang": 0.0, "binding_energy_eV": {"r²SCAN": 534.13, "HSE06": 534.07, "PBEsol": 534.24}, "shifts": [{"from": "the substrate's own line", "eV": {"r²SCAN": -0.11, "HSE06": -0.09, "PBEsol": -0.1}, "initial-state_part_in_r²SCAN_eV": 0.09, "final-state_part_in_r²SCAN_eV": -0.2}], "in_r²SCAN": {"bader_charge_without_and_with_the_hole_e": [-1.46, -0.86], "correction_for_the_hole's_images_already_included_eV": 2.29}}], "agreement_of_the_functionals": {"shifts_whose_sign_they_agree_on": 4, "shifts_whose_sign_they_disagree_on": 0, "other_shifts_within_0.1_eV_of_zero_in_one_or_more": 1, "their_mean_span": "0.07 eV, or 3% of the shifts' mean size"}, "clean_face's_top_atoms'_binding_energies_in_r²SCAN_eV": ["O bonded to H and 2 Al, 0.0 Å deep: 535.89", "O bonded to 4 Al, 2.2 Å deep: 534.48"], "structure": {"about": "In Å, with z along the outward normal. The atoms with lines are numbered, and the rest of the species and the slab's nearest atoms follow.", "cell_ang": [[12.576, 0.0, 0.0], [-6.288, 10.891, 0.0], [0.0, 0.0, 20.0]], "atoms": ["Hf1 0.00 0.00 0.00", "Cl2 1.78 1.23 1.14", "Cl3 0.28 -2.03 1.24", "O4 -0.10 1.64 -1.54", "O5 -0.97 -0.71 -1.57", "Cl -1.86 0.93 1.22", "H -1.00 2.03 -1.56", "Al -2.53 -0.39 -2.48", "Al 1.05 2.77 -2.48", "Al 0.11 0.13 -2.95", "O 1.51 -0.36 -1.56", "H -1.30 -2.92 -1.53", "H -3.00 1.14 -0.71", "H 2.67 2.30 -0.72", "H 0.92 -3.17 -0.71", "O -1.45 0.59 -3.77", "O 1.31 1.28 -3.74", "H -3.26 -1.79 -0.73", "O -0.35 3.20 -3.73", "O -2.93 1.17 -1.67", "O 2.57 2.26 -1.68", "O 0.63 4.28 -1.59", "O -2.26 -1.82 -3.73", "O 0.55 -1.46 -3.75", "H 2.30 0.24 -1.54", "O -3.65 -1.50 -1.57", "O -1.90 3.82 -1.63", "O 0.77 -3.03 -1.66", "O -2.06 -3.52 -1.58", "H -1.76 4.09 -0.72"]}, "run_times": ["the ground state of a slab in VASP, in PBEsol and then r²SCAN and then HSE06, with its answer to a field (157 atoms): 1,941 s on 16 vCPUs (AMD EPYC).", "a core hole of a slab in VASP, in PBEsol and then r²SCAN and then HSE06, 5 runs (157 atoms): 921 to 1,641 s each on 16 vCPUs (AMD EPYC, Intel Xeon)."]}